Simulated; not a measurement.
{"formula": "Hf4TiIn", "space_group": "C2/m", "property": "Bader charges", "method": {"name": "r²SCAN, with Bader's analysis of the density", "program": "our DFT code", "known_error": "In our tests on over 100 crystals, our DFT code's and VASP's mean charges of an element differed by 0.01 e in the median, and by about 0.3 e at most, in perchlorates, where our DFT code's match a calculation with all the electrons."}, "notes": ["Sites are numbered by element in the order of the structure's list, and are given only where an element's atoms differ by 0.05 e or more.", "A Bader charge is not an oxidation state: in a salt it's usually smaller, and in an alloy it also counts how the atoms share the space.", "Our own script averages the atoms' charges, and gives any maximum of the density on a bond between two like atoms of a non-metal or metalloid to those atoms.", "Electrons between the atoms, as in an electride, count as an atom's unless the density has a maximum there.", "The values leave out spin–orbit coupling.", "The remaining notes are on the crystal's structure and ground state.", "r²SCAN can give a metal moments that are too large, or that the real one lacks, and can choose the wrong order."], "caution": "The crystal's structure or ground state is in some doubt; see the notes after the results.", "structure": {"cell": {"a": 5.344, "b": 9.386, "c": 5.352, "beta": 108.23}, "sites": [["Hf", "4g", 0, 0.3378, 0], ["Hf", "4h", 0, 0.1654, 0.5], ["Ti", "2a", 0, 0, 0], ["In", "2d", 0, 0.5, 0.5]], "relaxed_in": "r²SCAN", "starting_structure": "a calculated one from the Alexandria database"}, "values": {"mean_charges_e": {"Hf": 0.15, "Ti": 0.54, "In": -1.16}, "charges_of_unlike_sites_e": {"Hf1": 0.12, "Hf2": 0.19}, "mean_basin_volumes_Å3": {"Hf": 21.6, "Ti": 15.7, "In": 25.4}}, "ground_state": {"method": "r²SCAN", "program": "our DFT code", "energy_above_hull_meV_per_atom": 75, "magnetic_order": "ferromagnetic", "kind_of_order_is_decided_in_this_method": false}, "notes_on_the_results": {"notes": ["The remaining notes are on the crystal's structure and ground state.", "The magnetic order is undecided, since the lowest states are too close to rank with confidence."]}, "run_times": {"this_property": ["Our DFT code, r²SCAN single point with Bader charges (6 atoms, 1,152 k-points, spin-polarised): 2.6 min on 16 vCPUs (Intel Xeon)."]}}